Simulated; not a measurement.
{"formula": "Cu2PdSe4", "space_group": "Imma", "property": "electric field gradients and quadrupole couplings", "method": {"name": "r²SCAN", "program": "dft", "known_error": "In our tests on 74 crystals, 83 quadrupole couplings of various elements lay typically 10% from the measured ones, and within 25% four times in five, though small ones can be far off."}, "notes": ["The gradients are for atoms at rest. Vzz is the tensor's principal value of largest size. A coupling is the size of eQVzz/h, for the isotope's tabulated quadrupole moment Q (Stone, IAEA, INDC(NDS)-0833, 2021). A site's number counts its element's sites in the structure's order."], "caution": "Some of these results are doubtful; see the notes after them.", "values": {"sites": {"Cu1": {"Vzz_1e21_V_per_m2": -2.96, "asymmetry": 0.04, "Vzz_axis": "towards a neighbouring Se", "isotope": "63Cu", "quadrupole_coupling_size_MHz": 15.8, "highest_NQR_line_MHz": 7.89}, "Cu2": {"Vzz_1e21_V_per_m2": -0.55, "asymmetry": 0.13, "Vzz_axis": "along a", "isotope": "63Cu", "quadrupole_coupling_size_MHz": 2.92, "highest_NQR_line_MHz": 1.47}, "Pd": {"Vzz_1e21_V_per_m2": null}, "Se1": {"Vzz_1e21_V_per_m2": 7.13, "asymmetry": 0.08}, "Se2": {"Vzz_1e21_V_per_m2": -12.7, "asymmetry": 0.12}}}, "structure": {"cell": {"a": 7.108, "b": 7.322, "c": 10.652}, "sites": [["Cu", "4c", 0.25, 0.25, 0.25], ["Cu", "4e", 0, 0.25, 0.6408], ["Pd", "4a", 0, 0, 0], ["Se", "8h", 0, 0.0189, 0.2362], ["Se", "8i", 0.2429, 0.25, 0.006]], "relaxed_in": "r²SCAN", "starting_structure": "a calculated one from the Alexandria database"}, "ground_state": {"method": "r²SCAN", "program": "dft", "energy_above_hull_meV_per_atom": 49, "magnetic_order": "none"}, "notes_on_the_results": {"notes": ["In 10²¹ V/m², Vzz comes out as −3.1 (asymmetry 0.53) at Pd. That isn't given as a value, since it's what is left of large parts that cancel, on which our codes have disagreed.", "By Löwdin's projections, Cu1's d orbitals hold 9.57 electrons, and dxy + dx²−y² − (dxz + dyz)/2 − dz² is −0.12, with z along the axis of Vzz; Cu2's d orbitals hold 9.67 electrons, and dxy + dx²−y² − (dxz + dyz)/2 − dz² is −0.03, with z along the axis of Vzz. These counts move charge from anions to cations, so they compare only between sites with like neighbours, and to about 0.03 electron. A positive imbalance makes Vzz more positive, but uneven p orbitals, which aren't counted, often outweigh it.", "At Se1 and Se2, a coarser mesh of k-points may change the gradient by up to a quarter, or by 0.04 × 10²¹ V/m² where it is small."]}, "run_times": {"this_property": ["r²SCAN single point with electric field gradients, 2 runs (14 atoms): 17 s (7×7×7 k-mesh) and 18 s (9×9×9 k-mesh) on 16 vCPUs.", "r²SCAN single point (14 atoms, 7×7×7 k-mesh): 17 s on 16 vCPUs (AMD EPYC).", "Together these used 14 vCPU-minutes."]}}